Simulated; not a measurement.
{"formula": "HfNi3", "space_group": "R-3m", "property": "plasma frequency and Fermi velocity", "method": {"name": "r²SCAN", "program": "The DFT code and BoltzTraP2 26.3.1", "known_error": "In our tests on 28 metals, its plasma frequencies missed the measured ones by 13% in the median and were mostly too high, most of all in the magnets Fe and FeSn, at 1.7 and 2.6 times the measured."}, "notes": ["BoltzTraP2 interpolated the bands from 423 irreducible k-points. The sums over the Fermi surface are at 300 K, without spin–orbit coupling. The plasma frequency is Drude's, unscreened. All electrons are taken to have one mean free path λ, which isn't calculated. Correlations that make electrons heavier are left out."], "structure": {"cell": {"a": 5.235, "c": 19.082}, "sites": [["Hf", "3a", 0, 0, 0], ["Hf", "6c", 0, 0, 0.2185], ["Ni", "9e", 0.5, 0, 0], ["Ni", "18h", 0.1551, 0.8449, 0.5567]], "relaxed_in": "r²SCAN", "starting_structure": "a calculated one from the Materials Project"}, "values": {"plasma_frequency_eV": 2.24, "rms_fermi_velocity_1e5_m_per_s": 3.01, "resistivity_times_mean_free_path_1e-16_ohm_m2": 41.1, "lowest_plasma_frequency_eV": 2.07, "highest_plasma_frequency_eV": 2.54, "resistivity_times_mean_free_path_along_best_axis_1e-16_ohm_m2": 26.1, "resistivity_times_mean_free_path_along_worst_axis_1e-16_ohm_m2": 57.6}, "ground_state": {"method": "r²SCAN", "program": "dft", "energy_above_hull_meV_per_atom": 0, "magnetic_order": "none"}, "notes_on_the_results": {"notes": ["The plasma frequency is 2.07 eV in the ab plane and 2.54 along c, with a root mean square of 2.24. On their own k-mesh, these sums have 0.27 states per eV and atom at the Fermi level.", "The resistivity times λ is 57.6 × 10⁻¹⁶ Ω m² in the ab plane and 26.1 along c, with a harmonic mean of 41.1."]}, "run_times": {"this_property": ["r²SCAN single point with band energies (12 atoms, 320 k-points, bands at 72 k-points): 25 s on 4 vCPUs (AMD EPYC).", "r²SCAN single point with band energies, 4 runs (12 atoms, 320 k-points): from 15 s (bands at 165 k-points) to 39 s (bands at 423 k-points) on 16 vCPUs (AMD EPYC), summing to 92 s.", "BoltzTraP2, band interpolation and Boltzmann transport, 3 runs (12 atoms, 6 bands): from 5 s (72 irreducible k-points) to 5 s (423 irreducible k-points) on 4 vCPUs (AMD EPYC), summing to 15 s.", "Together these used 27 vCPU-minutes."]}}